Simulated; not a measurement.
{"formula": "Sr2NiRh4Sn3", "space_group": "P-4m2", "property": "orbital make-up of the electronic states", "method": {"name": "r²SCAN, with Löwdin's projections of the states", "program": "our DFT code", "known_error": "In our tests on 61 crystals, our DFT code and VASP agreed within 0.05 eV on a centre and 1 point on a share nine times in ten, but another choice of orbitals often changes a share by 10 to 60% of itself, and typically moves a centre by 0.1 eV, or by 0.3 for an early metal's d and 0.7 for a metal's p."}, "notes": ["Our DFT code projects the states on free atoms' orbitals, made orthogonal by Löwdin's method, and our own script averages over energy, so counts and shares are approximate.", "A shell's centre is the mean energy of the middle 80% of its filled states, over all its element's atoms, and its marks are the means around their 10% and 90% points. Its count includes its share of the bonds, so a formally empty shell has one too.", "Energies are from the Fermi level, and states are counted down to −12 eV, or −17 for Sn 5s and Sn 5p. A shell may have gaps between its marks, so its centre is a mean and needn't be a level. Weight in a distant band can pull a mark far out, and the centre too.", "Densities of states are of both spins, and are converged to about 5%, except beside narrow peaks and in dips. Those at the Fermi level are averaged over about 0.1 eV, so beside a steep edge they take in its tail.", "The rest of the states lies in shells that aren't named, such as most elements' outer s, or in no orbital, as between the atoms. Most metals' empty p shells aren't projected on, so their neighbours' counts and shares take in part of that weight.", "The empty d shell of Sr is projected on for the shares, and not for the counts.", "The d shell of Sr is wide enough to take in part of the neighbours' states, so its weight at the Fermi level can be too high.", "These states are calculated without spin–orbit coupling, which would split Sn 5p.", "The remaining notes are on the crystal's structure and ground state.", "A non-collinear magnetic order, of which none was calculated, may be lower.", "r²SCAN can give a metal moments that are too large, or that the real one lacks, and can choose the wrong order."], "structure": {"cell": {"a": 4.416, "c": 10.767}, "sites": [["Sr", "2g", 0, 0.5, 0.2441], ["Ni", "1a", 0, 0, 0], ["Rh", "1c", 0.5, 0.5, 0.5], ["Rh", "1d", 0, 0, 0.5], ["Rh", "2g", 0, 0.5, 0.876], ["Sn", "1b", 0.5, 0.5, 0], ["Sn", "2g", 0, 0.5, 0.6301]], "relaxed_in": "r²SCAN", "starting_structure": "a calculated one from the Alexandria database"}, "values": {"filled_shells": {"Ni 3d": {"electrons_per_atom": 8.8, "centre_eV": -1.53, "lower_mark_eV": -2.9, "upper_mark_eV": -0.4}, "Rh 4d": {"electrons_per_atom": 8.6, "centre_eV": -2.27, "lower_mark_eV": -3.8, "upper_mark_eV": -1.0}, "Sn 5s": {"electrons_per_atom": 1.5, "centre_eV": -7.85, "lower_mark_eV": -8.7, "upper_mark_eV": -3.9}, "Sn 5p": {"electrons_per_atom": 2.8, "centre_eV": -3.02, "lower_mark_eV": -4.4, "upper_mark_eV": -0.7}}, "states_at_the_fermi_level_per_eV_per_atom": 0.54, "mean_states_per_eV_per_atom_in_ranges_from_the_fermi_level": {"−1.5 to 0 eV": 1.02, "−0.3 to 0 eV": 0.69, "0 to 0.3 eV": 0.44, "0 to 1.5 eV": 0.55}, "shares_at_the_fermi_level_percent": {"Rh 4d": 35, "Ni 3d": 26, "Sn 5p": 18, "Sr 4d": 11, "Sn 5s": 3, "the rest": 7}, "states_at_the_fermi_level_per_eV_per_atom_of_its_element": {"Sr 4d": 0.29, "Ni 3d": 1.4, "Rh 4d": 0.47, "Sn 5s": 0.052, "Sn 5p": 0.33}}, "ground_state": {"method": "r²SCAN", "program": "our DFT code", "energy_above_hull_meV_per_atom": 58, "magnetic_order": "antiferromagnetic"}, "notes_on_the_results": {"notes": ["Within 1.5 eV of the Fermi level the density of states, per eV and atom and averaged over about 0.1 eV, is highest (1.51) at −1.35 eV. Within 1.5 eV of the Fermi level it is lowest (0.42) at the upper end of that range."]}, "run_times": {"this_property": ["Our DFT code, r²SCAN single point with density of states, 2 runs (20 atoms, 192 k-points, 675-point k-mesh for the density of states, spin-polarised): 2.4 to 3.6 min each on 16 vCPUs.", "Of these, the runs added for the analysis of the shells (methods run: r²SCAN) used 58 vCPU-minutes.", "Of these, the runs added for the analysis of the Fermi level (methods run: r²SCAN) used 39 vCPU-minutes.", "A calculation may also rest on runs that weren't added for it."]}}